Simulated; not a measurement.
{"formula": "CsCuFe2I8", "space_group": "C2/m", "property": "magnetic ground state among collinear orders", "method": {"name": "r²SCAN+U+rVV10 (U = 2.5 eV on Fe)", "program": "dft", "known_error": "On oxides and halides with a U in our tests, it told rightly whether a magnet has a net moment or is an antiferromagnet in 158 of 184, missed measured ordered moments by 0.3 μB on average, and gave an order to 10 of 11 that really have none. Its competing phases and elements may have used any of our builds. Put on one zero, their energies agreed within 0.13 meV per atom in nine of ten, but about one magnetic run in fifty ended in another state."}, "notes": ["The moments are spins alone, and a site's is that within a sphere whose radius is about 0.4 of its atom's shortest bond.", "A label such as I1 counts that element's sites, in the structure's order.", "The values with spin–orbit coupling rest on a further run, with no atom moved and the spins started along c. All the others leave it out.", "r²SCAN binds monovalent Cu in halides too weakly against divalent Cu and the metal, by 0.3 to 0.5 eV for each Cu atom in our tests against measurement. So it makes the real CuCl, CuBr and CuI unstable, and halides with less Cu too stable.", "In our tests on five chlorides and bromides, the gap in r²SCAN with a U was up to 1.5 eV too narrow."], "caution": "Some of these results are doubtful; see the notes after them.", "values": {"magnetic_order": "antiferromagnetic", "kind_of_order_is_decided_in_this_method": true, "net_moment_μB_per_formula_unit": 0.0, "site_moments_μB": {"Cu": [0.1, -0.1], "Fe": [3.77, -3.77], "I1": [0.08, -0.08], "I2": [0.09, -0.09], "I3": [0.11, -0.11]}, "with_spin_orbit": {"sizes_of_spin_moments_μB": {"Fe": 3.75}}, "without_it_on_the_same_k_points": {"sizes_of_spin_moments_μB": {"Fe": 3.77}}, "list_of_orders": [{"order": "the ground state's order (spins opposed in none of the Fe–Fe pairs at 5.44 Å, none at 6.18 Å and all at 6.42 Å)", "energy_meV_per_magnetic_atom": -26}, {"order": "spins opposed in none of the Fe–Fe pairs at 5.44 Å, all at 6.18 Å and all at 6.42 Å", "energy_meV_per_magnetic_atom": -24}, {"order": "spins opposed in none of the Fe–Fe pairs at 5.44 Å, none at 6.18 Å and half at 6.42 Å", "energy_meV_per_magnetic_atom": -22}, {"order": "spins opposed in none of the Fe–Fe pairs at 5.44 Å, all at 6.18 Å and half at 6.42 Å", "energy_meV_per_magnetic_atom": -22}, {"order": "spins opposed in all of the Fe–Fe pairs at 5.44 Å, none at 6.18 Å and half at 6.42 Å", "energy_meV_per_magnetic_atom": -22}, {"order": "parallel spins", "energy_meV_per_magnetic_atom": 0}]}, "structure": {"cell": {"a": 11.474, "b": 8.08, "c": 10.561, "beta": 100.79}, "sites": [["Cs", "2a", 0, 0, 0], ["Cu", "2c", 0, 0, 0.5], ["Fe", "4i", 0.3937, 0, 0.7103], ["I", "4i", 0.2349, 0, 0.5036], ["I", "4i", 0.3214, 0, 0.9253], ["I", "8j", 0.0326, 0.2508, 0.6997]], "relaxed_in": "r²SCAN+U+rVV10 (U = 2.5 eV on Fe)", "starting_structure": "a calculated one from the Alexandria database"}, "ground_state": {"method": "r²SCAN+U+rVV10", "program": "dft", "energy_above_hull_meV_per_atom": 107}, "notes_on_the_results": {"notes": ["By their coarse meshes of k-points, the list's energies can be several meV off.", "Spins are parallel out to 6.15 Å, and opposed in all of the Fe–Fe pairs at 6.44 Å and in all at 7.02 Å. The spins form alternating (010) layers, 4.0 Å apart.", "This is the lowest state found from 13 collinear starts. The list's distances and energies, per Fe, are from rougher runs with fewer k-points, on the structure relaxed from parallel spins. With the two compared states relaxed and with the full k-points, this state lies 27 meV per Fe below parallel spins. The list leaves out further states, from −21 up."]}}